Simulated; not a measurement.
{"formula": "Cu9Ti2O6(B2O5)2(BO3)2", "space_group": "P-1", "property": "magnetic ordering temperature, exchange couplings and magnons", "method": {"name": "r²SCAN+U (U = 3 eV on Cu and 1.4 eV on Ti) fit to collinear orders' energies, with a classical Monte Carlo", "program": "The DFT code and UppASD 6.0.2", "known_error": "Our tests had too few crystals with such spins to give its error."}, "notes": ["These values belong to the calculated collinear order, which may well not be the real one, and another order would have others.", "The couplings are from the energies of collinear orders, with the relaxed crystal held. 28 runs were made, in cells of up to 156 atoms. The k-meshes have 6 to 12 points.", "Without a U, this fit gave KCuF₃ five times its measured temperature, so with spins on Cu its temperatures may be far too high.", "The Curie–Weiss temperature is much rougher than an ordering temperature, and can have the wrong sign where couplings compete.", "A coupling's neighbours are the number of such pairs that an atom of its first site has, on average.", "With the same couplings, quantum spins S would have mean-field and Curie–Weiss temperatures (S + 1)/S times as large as these classical ones.", "With a U the couplings and magnons may still be too strong. Classical spins order too low, which can hide that in the temperature.", "An element's sites are numbered as they come in the structure.", "The remaining notes are on the crystal's structure and ground state.", "In our tests on ten oxides and oxychlorides of divalent Cu, the gap in r²SCAN with a U missed measured ones by 0.4 eV on average, and was from 1.0 too narrow to 0.4 too wide.", "r²SCAN+U can choose the wrong magnetic order, or give one to a crystal that really has none."], "caution": "Some of these results are doubtful; see the notes after them.", "structure": {"cell": {"a": 7.275, "b": 10.653, "c": 11.453, "alpha": 104.33, "beta": 96.48, "gamma": 90.75}, "sites": [["Cu", "2i", 0.0527, 0.2891, 0.3101], ["Cu", "2i", 0.0822, 0.2636, 0.8658], ["Cu", "2i", 0.1346, 0.9965, 0.389], ["Cu", "2i", 0.1847, 0.8583, 0.9803], ["Cu", "2i", 0.2372, 0.5036, 0.5152], ["Cu", "2i", 0.3357, 0.129, 0.0071], ["Cu", "2i", 0.3835, 0.0014, 0.612], ["Cu", "2i", 0.3722, 0.7343, 0.2068], ["Cu", "2i", 0.4261, 0.7189, 0.7127], ["Ti", "2i", 0.1182, 0.5868, 0.9296], ["Ti", "2i", 0.3863, 0.3978, 0.0473], ["B", "2i", 0.0372, 0.5751, 0.3147], ["B", "2i", 0.0599, 0.9942, 0.7909], ["B", "2i", 0.183, 0.7616, 0.4824], ["B", "2i", 0.3287, 0.244, 0.5337], ["B", "2i", 0.4274, 0.0046, 0.2069], ["B", "2i", 0.492, 0.4352, 0.6973], ["O", "2i", 0.0545, 0.1066, 0.2807], ["O", "2i", 0.0529, 0.1008, 0.7424], ["O", "2i", 0.069, 0.477, 0.3705], ["O", "2i", 0.0712, 0.4413, 0.7916], ["O", "2i", 0.0961, 0.7121, 0.8436], ["O", "2i", 0.1083, 0.6993, 0.3663], ["O", "2i", 0.1207, 0.4178, 0.0169], ["O", "2i", 0.1598, 0.9955, 0.8986], ["O", "2i", 0.1708, 0.7373, 0.0815], ["O", "2i", 0.1908, 0.8932, 0.5066], ["O", "2i", 0.2341, 0.3163, 0.467], ["O", "2i", 0.2419, 0.6926, 0.5645], ["O", "2i", 0.3192, 0.1126, 0.5048], ["O", "2i", 0.3492, 0.993, 0.092], ["O", "2i", 0.3514, 0.2542, 0.9089], ["O", "2i", 0.3673, 0.5501, 0.9566], ["O", "2i", 0.3826, 0.5505, 0.2024], ["O", "2i", 0.4042, 0.9136, 0.2728], ["O", "2i", 0.4198, 0.2786, 0.1407], ["O", "2i", 0.4172, 0.5314, 0.6539], ["O", "2i", 0.4492, 0.8983, 0.7269], ["O", "2i", 0.449, 0.3041, 0.6392]], "relaxed_in": "r²SCAN+U (U = 3 eV on Cu and 1.4 eV on Ti)", "starting_structure": "a measured one from the Crystallography Open Database"}, "values": {"neel_temperature_K": null, "mean_field_temperature_K": null, "curie_weiss_temperature_K": -111, "model_keeps_the_order": null, "magnon_bandwidth_meV": null, "mean_spins_with_what_they_induce_μB": {"Cu1": 1.0, "Cu2": 1.0, "Cu3": 1.0, "Cu4": 1.0, "Cu5": 1.0, "Cu6": 1.0, "Cu7": 1.0, "Cu8": 1.0, "Cu9": 1.0}, "chief_couplings": [{"pair": "Cu5–Cu9", "distance_Å": 2.99, "neighbours": 1, "spins": "opposed", "J_meV": -14.3}, {"pair": "Cu4–Cu6", "distance_Å": 3.0, "neighbours": 1, "spins": "opposed", "J_meV": -10.0}, {"pair": "Cu1–Cu5", "distance_Å": 3.02, "neighbours": 1, "spins": "opposed", "J_meV": -11.2}, {"pair": "Cu7–Cu8", "distance_Å": 3.4, "neighbours": 1, "spins": "opposed", "J_meV": -17.6}, {"pair": "Cu6–Cu9", "distance_Å": 3.47, "neighbours": 1, "spins": "parallel", "J_meV": -9.3}, {"pair": "Cu7–Cu9", "distance_Å": 3.48, "neighbours": 1, "spins": "opposed", "J_meV": -17.4}, {"pair": "Cu1–Cu3", "distance_Å": 3.49, "neighbours": 1, "spins": "opposed", "J_meV": -19.8}, {"pair": "Cu1–Cu4", "distance_Å": 3.54, "neighbours": 1, "spins": "opposed", "J_meV": -9.2}, {"pair": "Cu2–Cu3", "distance_Å": 3.68, "neighbours": 1, "spins": "opposed", "J_meV": -20.5}]}, "ground_state": {"method": "r²SCAN+U", "program": "dft", "energy_above_hull_meV_per_atom": 37, "magnetic_order": "antiferromagnetic"}, "notes_on_the_results": {"notes": ["They are fitted to E = −Σ J e·e over pairs of unit vectors, so a positive J favours parallel spins. There are 19 couplings, out to 3.7 Å, which take in those of longer bonds. Of the couplings, 10 are too small to tell from none, and taken as none. The fit has no separate term for 4 bonds within that reach, the shortest at 3.46 Å, so their couplings are either missing or taken in by others. The fit misses the energies by 1.5 meV per spin, where those energies span 29 meV per spin. So large a misfit could hide weak couplings that matter, so the results are rough.", "All of one atom's couplings add up to: Cu1 +40.1, Cu2 +20.5, Cu3 +40.3, Cu4 +19.2, Cu5 +25.5, Cu6 +0.66, Cu7 +35.0, Cu8 +17.6, Cu9 +22.4 meV. In such a sum each counts as positive where it favours this order. In the model, parallel spins lie 27 meV per spin above this order, with the structure held.", "Cooled in UppASD, the model ends in a spiral or canted state, 2.1 meV per spin below this order. That gain is 14.4% of the cooled state's energy. In that state the Cu6–Cu9 pairs at 3.47 Å that are parallel in this order have a mean cosine of −1.00. The gain is under twice what the fit misses its own energies by, so it doesn't show which state is really lower.", "In a classical Monte Carlo (UppASD) the cooled state orders at 3.4 K, against 123 K in mean field. Since that state isn't the collinear order that was calculated, neither of its temperatures is given as a value. Its couplings of over a twentieth of the strongest join the spins only into chains. The Monte Carlo's figure then rests on what little holds the order together, and on the shape of the sample that was simulated, so it isn't given as a value. Whether and where the real crystal orders would also depend on quantum fluctuations and on the anisotropy, which is left out."]}, "run_times": {"this_property": ["r²SCAN+U single point, 28 runs (spin-polarised): from 35 s (78 atoms, 12 k-points) to 2.3 min (156 atoms, 8 k-points) on 16 vCPUs (AMD EPYC), summing to 32 min.", "UppASD, classical Heisenberg Monte Carlo temperature scan with the model's ground state (36 spins and 36 couplings per cell, supercells of some thousands of spins): 5.7 min on 16 vCPUs (AMD EPYC).", "Together these used 10 vCPU-hours."]}}